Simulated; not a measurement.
{"material": "NaTaO₃/NaNbO₃ on NaTaO₃(001)", "family": "junctions of perovskite oxides", "design": {"substrate": "NaTaO3", "face": "001", "first": "NaTaO3", "second": "NaNbO3"}, "junction": "NaTaO₃/NaNbO₃ on NaTaO₃(001)", "structure": "perovskite", "substrate": "NaTaO₃", "face": "(001)", "method": {"program": "dft", "version": "0.2.0 for most permittivities and relaxations of superlattices", "settings": "PAW at 520 eV. Each layer is relaxed in r²SCAN as a strained bulk crystal. Its band edges are those of a dielectric-dependent hybrid, which is PBE0 with its share of exact exchange set once to the inverse of the layer's electronic permittivity in r²SCAN. r²SCAN adds the shifts from a finer k-mesh and from spin–orbit coupling. The potentials at the atoms of an r²SCAN superlattice line up the two layers, whose middles are held while the interfaces relax, and the barriers are the mean of its two interfaces'."}, "check_against_measurements": {"summary": "The barrier for holes was compared with five measured junctions (Schafranek et al., 2011; Treske et al., 2015; Baniecki et al., 2017; Kim et al., 2019; Hoffmann et al., 2026), which are too few for a verdict. Two of the five are photoemission values that their authors think 0.3 and 0.4 eV too small, and two more junctions were left out since laboratories disagree. Its mean error was 0.58 eV in a value, more than the measured values' mean size of 0.34 eV, and 0.43 eV in a change between two junctions, which beats predicting no change (0.73 eV) only through one of the five. Two barriers calculated as 1.1 eV were measured as 0.16 and 0.30 eV, and one calculated as −0.54 eV as 0.15 eV. HSE06, which hadn't been chosen beforehand, did better on the same five, with 0.37 eV in a value and 0.16 eV in a change. The barrier for electrons did worse than predicting no change, with a mean error of 1.2 eV on six junctions, whose values were derived from valence offsets and gaps, or from tunnelling fits that their authors call underestimates (Kim et al., 2017 and 2019; Cho et al., 2021). Alloys and the gaps are unchecked.", "properties": {"barrier for holes": {"bar": "missed, with too few cases, an error in a change of 0.43 eV, against a bar of 0.35 and 0.73 for predicting no change, and an error in a value of 0.58 eV, against a bar of 0.17", "least_change_taken_as_resolved": "0.75 eV"}}, "failed": {"barrier for electrons": "an error in a change of 0.83 eV, against a bar of 0.13 and 0.27 for predicting no change"}}, "warnings": "An alloy is one small ordered cell, the interfaces are undoped, and the atoms don't vibrate. Whether a layer could be grown, or would relax its strain, separate or take another structure, is untested. Each bulk layer keeps a centre of inversion, so a ferroelectric is calculated unpolarised. The superlattice's free planes can polarise. In five junctions with a titanate, barring their moves in the plane changed the r²SCAN line-up by up to 0.05 eV. Relaxed in the DFT code's r²SCAN, eleven alloys' lattice constants lay from 0.1% below to 0.8% above the interpolated ones, so an alloy's strains can be out by that much. Two B cations in equal amounts are in rock-salt order, whose gap may be far from a random alloy's. The layers share an AO plane at one interface and a BO₂ plane at the other, and the barriers are the mean of the two. Those planes leave no charge even where the cations' valences differ, so any electron gas is left out.", "definitions": "The barrier for electrons is the second layer's conduction edge less the first's, and that for holes is the first's valence edge less the second's. Of the four methods, the last is the result, and the only one that the check against measurements speaks of. The substrate only sets the lattice in the plane. Strain is positive under tension, against a lattice that in an alloy is interpolated linearly between calculated ones.", "barriers_from_the_first_layer_into_the_second_eV": {"r²SCAN": {"electrons": -0.69, "holes": -0.017}, "HSE06": {"electrons": -0.767, "holes": -0.012}, "dielectric-dependent hybrid": {"electrons": -0.84, "holes": -0.194}, "that hybrid with spin–orbit coupling": {"electrons": -0.749, "holes": -0.201}}, "calculated_alignment": "straddling (type I)", "layers": [{"material": "NaTaO₃", "is_an_ordered_model_of_an_alloy": false, "strains_along_the_cell_vectors_in_the_plane_percent": [0.0, 0.0], "principal_strains_in_the_plane_percent": [0.0, 0.0], "strain_along_the_growth_percent": 0.16, "mean_bonds_A": {"Ta–O": 1.981}, "mean_B_O_B_angles_degrees": {"in the plane": 156.8, "across the plane": 158.1}, "electronic_permittivity_r2scan": 4.75, "share_of_exact_exchange": 0.211, "orbitals_of_the_edges_r2scan": {"valence": {"O 2p": 0.992, "Ta 5d": 0.005}, "conduction": {"O 2p": 0.016, "Ta 5d": 0.984}}, "gap_eV": {"r²SCAN": 3.199, "HSE06": 4.18, "dielectric-dependent hybrid": 4.585, "that hybrid with spin–orbit coupling": 4.481}, "structure_before_relaxing_A": {"symbols": ["O", "O", "O", "O", "O", "O", "O", "O", "O", "O", "O", "O", "Ta", "Ta", "Ta", "Ta", "Na", "Na", "Na", "Na"], "cell": [[5.49, 0.0, 0.0], [0.0, 5.49, 0.0], [0.0, 0.0, 7.765]], "positions": [[1.23525, 1.50975, -0.194101], [3.98025, 1.23525, 0.194101], [1.50975, 4.25475, -0.194101], [4.25475, 3.98025, 0.194101], [0.274534, 0.0, 1.94125], [2.470466, 2.745, 1.94125], [1.23525, 1.50975, 4.076601], [3.98025, 1.23525, 3.688399], [1.50975, 4.25475, 4.076601], [4.25475, 3.98025, 3.688399], [-0.274534, 0.0, 5.82375], [3.019534, 2.745, 5.82375], [0.0, 0.0, 0.0], [2.745, 2.745, 0.0], [0.0, 0.0, 3.8825], [2.745, 2.745, 3.8825], [2.745, 0.0, 1.94125], [0.0, 2.745, 1.94125], [2.745, 0.0, 5.82375], [0.0, 2.745, 5.82375]]}, "structure_after_relaxing_A": {"symbols": ["O", "O", "O", "O", "O", "O", "O", "O", "O", "O", "O", "O", "Ta", "Ta", "Ta", "Ta", "Na", "Na", "Na", "Na"], "cell": [[5.49, 0.0, 0.0], [0.0, 5.49, 0.0], [0.0, 0.0, 7.777062]], "positions": [[1.161782, 1.581372, 7.510823], [3.906782, 1.163628, 0.266239], [1.583218, 4.326372, 7.510823], [4.328218, 3.908628, 0.266239], [0.368506, 0.07381, 1.944266], [2.376494, 2.81881, 1.944266], [1.161782, 1.581372, 4.15477], [3.906782, 1.163628, 3.622292], [1.583218, 4.326372, 4.15477], [4.328218, 3.908628, 3.622292], [5.121494, -0.07381, 5.832797], [3.113506, 2.67119, 5.832797], [0.0, 0.0, 0.0], [2.745, 2.745, 0.0], [0.0, 0.0, 3.888531], [2.745, 2.745, 3.888531], [2.760424, -0.127919, 1.944266], [-0.015424, 2.617081, 1.944266], [2.729576, 0.127919, 5.832797], [0.015424, 2.872919, 5.832797]]}}, {"material": "NaNbO₃", "is_an_ordered_model_of_an_alloy": false, "strains_along_the_cell_vectors_in_the_plane_percent": [-0.04, -0.04], "principal_strains_in_the_plane_percent": [-0.04, -0.04], "strain_along_the_growth_percent": 0.16, "mean_bonds_A": {"Nb–O": 1.984}, "mean_B_O_B_angles_degrees": {"in the plane": 156.1, "across the plane": 157.5}, "electronic_permittivity_r2scan": 5.57, "share_of_exact_exchange": 0.18, "orbitals_of_the_edges_r2scan": {"valence": {"O 2p": 0.995}, "conduction": {"O 2p": 0.02, "Nb 4d": 0.979}}, "gap_eV": {"r²SCAN": 2.492, "HSE06": 3.401, "dielectric-dependent hybrid": 3.551, "that hybrid with spin–orbit coupling": 3.532}, "structure_before_relaxing_A": {"symbols": ["O", "O", "O", "O", "O", "O", "O", "O", "O", "O", "O", "O", "Nb", "Nb", "Nb", "Nb", "Na", "Na", "Na", "Na"], "cell": [[5.49, 0.0, 0.0], [0.0, 5.49, 0.0], [0.0, 0.0, 7.768698]], "positions": [[1.23525, 1.50975, -0.194214], [3.98025, 1.23525, 0.194214], [1.50975, 4.25475, -0.194214], [4.25475, 3.98025, 0.194214], [0.274505, 0.0, 1.942174], [2.470495, 2.745, 1.942174], [1.23525, 1.50975, 4.078563], [3.98025, 1.23525, 3.690135], [1.50975, 4.25475, 4.078563], [4.25475, 3.98025, 3.690135], [-0.274505, 0.0, 5.826523], [3.019505, 2.745, 5.826523], [0.0, 0.0, 0.0], [2.745, 2.745, 0.0], [0.0, 0.0, 3.884349], [2.745, 2.745, 3.884349], [2.745, 0.0, 1.942174], [0.0, 2.745, 1.942174], [2.745, 0.0, 5.826523], [0.0, 2.745, 5.826523]]}, "structure_after_relaxing_A": {"symbols": ["O", "O", "O", "O", "O", "O", "O", "O", "O", "O", "O", "O", "Nb", "Nb", "Nb", "Nb", "Na", "Na", "Na", "Na"], "cell": [[5.49, 0.0, 0.0], [0.0, 5.49, 0.0], [0.0, 0.0, 7.779637]], "positions": [[1.154972, 1.587531, 7.505664], [3.899972, 1.157469, 0.273972], [1.590028, 4.332531, 7.505664], [4.335028, 3.902469, 0.273972], [0.378063, 0.079165, 1.944909], [2.366937, 2.824165, 1.944909], [1.154972, 1.587531, 4.163791], [3.899972, 1.157469, 3.615846], [1.590028, 4.332531, 4.163791], [4.335028, 3.902469, 3.615846], [5.111937, -0.079165, 5.834728], [3.123063, 2.665835, 5.834728], [0.0, -0.0, -0.0], [2.745, 2.745, -0.0], [0.0, -0.0, 3.889818], [2.745, 2.745, 3.889818], [2.762051, -0.138381, 1.944909], [-0.017051, 2.606619, 1.944909], [2.727949, 0.138381, 5.834728], [0.017051, 2.883381, 5.834728]]}}], "superlattice": {"thicknesses_A": {"NaNbO₃": 21.4, "NaTaO₃": 25.3}, "atoms_held": [1, 3, 6, 8, 11, 14, 17, 20, 23, 26, 29, 31, 34, 36, 39, 42, 45, 48, 51, 53, 56, 59, 63, 66, 70, 73, 76, 79, 82, 85, 89, 92, 95, 98, 102, 105, 108, 111, 115, 118], "structure_before_relaxing_A": {"symbols": ["O", "O", "O", "O", "O", "O", "O", "O", "O", "O", "O", "O", "O", "O", "O", "O", "O", "O", "O", "O", "O", "O", "O", "O", "O", "O", "O", "O", "O", "O", "O", "O", "O", "Nb", "Nb", "Nb", "Nb", "Nb", "Nb", "Nb", "Nb", "Nb", "Nb", "Nb", "Na", "Na", "Na", "Na", "Na", "Na", "Na", "Na", "Na", "Na", "Na", "O", "O", "O", "O", "O", "O", "O", "O", "O", "O", "O", "O", "O", "O", "O", "O", "O", "O", "O", "O", "O", "O", "O", "O", "O", "O", "O", "O", "O", "O", "O", "O", "O", "O", "O", "O", "O", "O", "O", "Ta", "Ta", "Ta", "Ta", "Ta", "Ta", "Ta", "Ta", "Ta", "Ta", "Ta", "Ta", "Ta", "Na", "Na", "Na", "Na", "Na", "Na", "Na", "Na", "Na", "Na", "Na", "Na", "Na"], "cell": [[5.49, 0.0, 0.0], [0.0, 5.49, 0.0], [0.0, 0.0, 46.669453]], "positions": [[1.154972, 1.587531, 46.39548], [1.154972, 1.587531, 7.505664], [1.154972, 1.587531, 15.285301], [3.899972, 1.157469, 8.053609], [3.899972, 1.157469, 15.833246], [1.590028, 4.332531, 46.39548], [1.590028, 4.332531, 7.505664], [1.590028, 4.332531, 15.285301], [4.335028, 3.902469, 8.053609], [4.335028, 3.902469, 15.833246], [0.378063, 0.079165, 1.944909], [0.378063, 0.079165, 9.724546], [0.378063, 0.079165, 17.504183], [2.366937, 2.824165, 1.944909], [2.366937, 2.824165, 9.724546], [2.366937, 2.824165, 17.504183], [1.154972, 1.587531, 4.163791], [1.154972, 1.587531, 11.943428], [1.154972, 1.587531, 19.723065], [3.899972, 1.157469, 3.615846], [3.899972, 1.157469, 11.395483], [3.899972, 1.157469, 19.17512], [1.590028, 4.332531, 4.163791], [1.590028, 4.332531, 11.943428], [1.590028, 4.332531, 19.723065], [4.335028, 3.902469, 3.615846], [4.335028, 3.902469, 11.395483], [4.335028, 3.902469, 19.17512], [5.111937, 5.410835, 5.834728], [5.111937, 5.410835, 13.614365], [3.123063, 2.665835, 5.834728], [3.123063, 2.665835, 13.614365], [3.123063, 2.665835, 21.394002], [0.0, 0.0, 0.0], [0.0, 0.0, 7.779637], [0.0, 0.0, 15.559274], [2.745, 2.745, 7.779637], [2.745, 2.745, 15.559274], [0.0, 0.0, 3.889818], [0.0, 0.0, 11.669455], [0.0, 0.0, 19.449092], [2.745, 2.745, 3.889818], [2.745, 2.745, 11.669455], [2.745, 2.745, 19.449092], [2.762051, 5.351619, 1.944909], [2.762051, 5.351619, 9.724546], [2.762051, 5.351619, 17.504183], [5.472949, 2.606619, 1.944909], [5.472949, 2.606619, 9.724546], [5.472949, 2.606619, 17.504183], [2.727949, 0.138381, 5.834728], [2.727949, 0.138381, 13.614365], [0.017051, 2.883381, 5.834728], [0.017051, 2.883381, 13.614365], [0.017051, 2.883381, 21.394002], [1.161782, 1.581372, 23.072028], [1.161782, 1.581372, 30.84909], [1.161782, 1.581372, 38.626152], [3.906782, 1.163628, 23.604506], [3.906782, 1.163628, 31.381568], [3.906782, 1.163628, 39.15863], [3.906782, 1.163628, 0.266239], [1.583218, 4.326372, 23.072028], [1.583218, 4.326372, 30.84909], [1.583218, 4.326372, 38.626152], [4.328218, 3.908628, 23.604506], [4.328218, 3.908628, 31.381568], [4.328218, 3.908628, 39.15863], [4.328218, 3.908628, 0.266239], [0.368506, 0.07381, 25.282533], [0.368506, 0.07381, 33.059595], [0.368506, 0.07381, 40.836657], [2.376494, 2.81881, 25.282533], [2.376494, 2.81881, 33.059595], [2.376494, 2.81881, 40.836657], [1.161782, 1.581372, 27.493037], [1.161782, 1.581372, 35.270099], [1.161782, 1.581372, 43.047161], [3.906782, 1.163628, 26.960559], [3.906782, 1.163628, 34.737621], [3.906782, 1.163628, 42.514683], [1.583218, 4.326372, 27.493037], [1.583218, 4.326372, 35.270099], [1.583218, 4.326372, 43.047161], [4.328218, 3.908628, 26.960559], [4.328218, 3.908628, 34.737621], [4.328218, 3.908628, 42.514683], [5.121494, 5.41619, 21.394002], [5.121494, 5.41619, 29.171064], [5.121494, 5.41619, 36.948126], [5.121494, 5.41619, 44.725188], [3.113506, 2.67119, 29.171064], [3.113506, 2.67119, 36.948126], [3.113506, 2.67119, 44.725188], [0.0, 0.0, 23.338267], [0.0, 0.0, 31.115329], [0.0, 0.0, 38.892391], [2.745, 2.745, 23.338267], [2.745, 2.745, 31.115329], [2.745, 2.745, 38.892391], [2.745, 2.745, -0.0], [0.0, 0.0, 27.226798], [0.0, 0.0, 35.00386], [0.0, 0.0, 42.780922], [2.745, 2.745, 27.226798], [2.745, 2.745, 35.00386], [2.745, 2.745, 42.780922], [2.760424, 5.362081, 25.282533], [2.760424, 5.362081, 33.059595], [2.760424, 5.362081, 40.836657], [5.474576, 2.617081, 25.282533], [5.474576, 2.617081, 33.059595], [5.474576, 2.617081, 40.836657], [2.729576, 0.127919, 21.394002], [2.729576, 0.127919, 29.171064], [2.729576, 0.127919, 36.948126], [2.729576, 0.127919, 44.725188], [0.015424, 2.872919, 29.171064], [0.015424, 2.872919, 36.948126], [0.015424, 2.872919, 44.725188]]}, "structure_after_relaxing_A": {"symbols": ["O", "O", "O", "O", "O", "O", "O", "O", "O", "O", "O", "O", "O", "O", "O", "O", "O", "O", "O", "O", "O", "O", "O", "O", "O", "O", "O", "O", "O", "O", "O", "O", "O", "Nb", "Nb", "Nb", "Nb", "Nb", "Nb", "Nb", "Nb", "Nb", "Nb", "Nb", "Na", "Na", "Na", "Na", "Na", "Na", "Na", "Na", "Na", "Na", "Na", "O", "O", "O", "O", "O", "O", "O", "O", "O", "O", "O", "O", "O", "O", "O", "O", "O", "O", "O", "O", "O", "O", "O", "O", "O", "O", "O", "O", "O", "O", "O", "O", "O", "O", "O", "O", "O", "O", "O", "Ta", "Ta", "Ta", "Ta", "Ta", "Ta", "Ta", "Ta", "Ta", "Ta", "Ta", "Ta", "Ta", "Na", "Na", "Na", "Na", "Na", "Na", "Na", "Na", "Na", "Na", "Na", "Na", "Na"], "cell": [[5.49, 0.0, 0.0], [0.0, 5.49, 0.0], [0.0, 0.0, 46.669453]], "positions": [[1.157945, 1.587448, 46.398598], [1.154972, 1.587531, 7.505664], [1.154991, 1.587496, 15.284827], [3.899972, 1.157469, 8.053609], [3.900022, 1.157434, 15.833436], [1.589388, 4.331089, 46.398425], [1.590028, 4.332531, 7.505664], [1.590117, 4.332429, 15.284858], [4.335028, 3.902469, 8.053609], [4.335133, 3.902446, 15.833459], [0.376274, 0.078324, 1.945208], [0.378063, 0.079165, 9.724546], [0.377884, 0.079061, 17.504063], [2.368635, 2.823602, 1.943228], [2.366937, 2.824165, 9.724546], [2.367584, 2.823832, 17.504038], [1.154961, 1.587632, 4.163666], [1.154972, 1.587531, 11.943428], [1.154064, 1.587363, 19.719731], [3.899962, 1.157629, 3.616959], [3.899972, 1.157469, 11.395483], [3.899132, 1.156972, 19.175775], [1.590167, 4.332486, 4.163753], [1.590028, 4.332531, 11.943428], [1.589096, 4.331855, 19.720461], [4.335095, 3.902396, 3.616891], [4.335028, 3.902469, 11.395483], [4.334308, 3.902256, 19.176384], [5.11199, 5.410941, 5.834977], [5.111937, 5.410835, 13.614365], [3.122591, 2.665999, 5.834256], [3.123063, 2.665835, 13.614365], [3.118797, 2.668047, 21.395052], [0.000792, 0.00023, -0.000368], [0.0, 0.0, 7.779637], [0.000107, -3.1e-05, 15.559333], [2.745, 2.745, 7.779637], [2.745064, 2.744926, 15.559249], [-1.5e-05, -3.9e-05, 3.890251], [0.0, 0.0, 11.669455], [-0.000858, -9.6e-05, 19.448771], [2.744798, 2.745103, 3.889558], [2.745, 2.745, 11.669455], [2.743934, 2.744221, 19.448953], [2.761431, 5.353105, 1.94789], [2.762051, 5.351619, 9.724546], [2.761838, 5.351507, 17.50371], [5.474185, 2.607008, 1.947573], [5.472949, 2.606619, 9.724546], [5.472857, 2.606798, 17.504106], [2.727841, 0.138352, 5.835186], [2.727949, 0.138381, 13.614365], [0.016997, 2.883296, 5.835106], [0.017051, 2.883381, 13.614365], [0.014742, 2.879804, 21.388102], [1.160905, 1.581719, 23.068463], [1.161782, 1.581372, 30.84909], [1.161858, 1.58147, 38.625653], [3.906087, 1.163743, 23.607218], [3.906782, 1.163628, 31.381568], [3.906877, 1.163466, 39.159212], [3.903729, 1.163396, 0.27052], [1.582268, 4.326174, 23.067695], [1.583218, 4.326372, 30.84909], [1.583585, 4.326353, 38.625678], [4.327343, 3.909069, 23.606411], [4.328218, 3.908628, 31.381568], [4.328594, 3.908428, 39.159231], [4.329307, 3.906919, 0.270267], [0.370239, 0.074045, 25.282304], [0.368506, 0.07381, 33.059595], [0.370104, 0.073978, 40.836303], [2.375363, 2.818866, 25.282325], [2.376494, 2.81881, 33.059595], [2.376111, 2.818894, 40.837248], [1.161772, 1.581387, 27.493545], [1.161782, 1.581372, 35.270099], [1.162185, 1.581349, 43.049458], [3.906791, 1.163432, 26.959726], [3.906782, 1.163628, 34.737621], [3.907214, 1.163722, 42.513547], [1.583455, 4.326321, 27.493503], [1.583218, 4.326372, 35.270099], [1.58359, 4.326186, 43.04939], [4.328461, 3.908447, 26.95967], [4.328218, 3.908628, 34.737621], [4.328555, 3.908576, 42.513655], [5.116325, 5.413739, 21.395069], [5.121357, 5.416102, 29.170764], [5.121494, 5.41619, 36.948126], [5.119103, 5.415503, 44.723665], [3.113827, 2.671112, 29.170833], [3.113506, 2.67119, 36.948126], [3.11678, 2.670145, 44.725613], [-0.001006, 0.000567, 23.338253], [0.0, 0.0, 31.115329], [0.000294, -5.9e-05, 38.892483], [2.744192, 2.744883, 23.338087], [2.745, 2.745, 31.115329], [2.745162, 2.744932, 38.89273], [2.744527, 2.745294, -0.000466], [0.000187, -8e-05, 27.226578], [0.0, 0.0, 35.00386], [0.000606, 2.3e-05, 42.780675], [2.745099, 2.744883, 27.226696], [2.745, 2.745, 35.00386], [2.745455, 2.744892, 42.781623], [2.760658, 5.361252, 25.282464], [2.760424, 5.362081, 33.059595], [2.761127, 5.361592, 40.837089], [5.474055, 2.616495, 25.281975], [5.474576, 2.617081, 33.059595], [5.474792, 2.616634, 40.83714], [2.727148, 0.131736, 21.38811], [2.72959, 0.12795, 29.171236], [2.729576, 0.127919, 36.948126], [2.728445, 0.12885, 44.728], [0.015545, 2.873006, 29.171146], [0.015424, 2.872919, 36.948126], [0.016654, 2.874879, 44.728259]]}}, "run_times": ["r²SCAN relaxation of a strained layer in the DFT code, 4 runs (20 atoms): 43 to 94 s each on 16 vCPUs (Intel Xeon).", "r²SCAN bands and permittivity of a strained layer in the DFT code, 2 runs (20 atoms): 43 to 55 s each on 16 vCPUs (AMD EPYC).", "r²SCAN, HSE06, dielectric-dependent hybrid and spin–orbit levels of a strained layer in the DFT code, 2 runs (20 atoms): 72 to 193 s each on 16 vCPUs (AMD EPYC, Intel Xeon).", "r²SCAN relaxation of the superlattice (120 atoms): 242 s on 16 vCPUs (Intel Xeon)."]}